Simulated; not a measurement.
{"formula": "Pd3TlH", "space_group": "Pm-3m", "property": "electric field gradients and quadrupole couplings", "method": {"name": "r²SCAN", "program": "our DFT code", "known_error": "In our tests on 74 crystals, 83 quadrupole couplings of various elements lay typically 10% from the measured ones, and within 25% four times in five, though small ones can be far off."}, "notes": ["The gradients are for atoms at rest. Vzz is the tensor's principal value of largest size. A coupling is the size of eQVzz/h, for the isotope's tabulated quadrupole moment Q (Stone, IAEA, INDC(NDS)-0833, 2021).", "Spin–orbit coupling is left out, which can move the gradients at and beside Tl. In our tests it moved some heavy elements' by next to nothing, and Bi's in Bi₂Se₃ by over half.", "The gradient at Pd is what is left of large parts that cancel. In our repeats of gradients over 0.3 × 10²¹ V/m² that passed our other checks, our DFT code's and VASP's sizes differed by over a quarter at 3 of 36 sites of Pd and 12 of 55 of Pt.", "Our tests had no ²H."], "caution": "Some of these results are doubtful; see the notes after them.", "values": {"sites": {"Pd": {"Vzz_1e21_V_per_m2": -4.52, "asymmetry": 0.0, "isotope": "105Pd", "quadrupole_coupling_size_MHz": 72.1, "highest_NQR_line_MHz": 21.6}, "Tl": {"Vzz_1e21_V_per_m2": 0.0}, "H": {"Vzz_1e21_V_per_m2": 0.0}}}, "structure": {"cell": {"a": 4.091}, "sites": [["Pd", "3c", 0, 0.5, 0.5], ["Tl", "1a", 0, 0, 0], ["H", "1b", 0.5, 0.5, 0.5]], "relaxed_in": "r²SCAN", "starting_structure": "a calculated one from the Materials Project"}, "ground_state": {"method": "r²SCAN", "program": "our DFT code", "energy_above_hull_meV_per_atom": 0, "magnetic_order": "none"}, "notes_on_the_results": {"notes": ["At Pd, a coarser mesh of k-points may change the gradient by up to a quarter, or by 0.04 × 10²¹ V/m² where it is small."]}, "run_times": {"this_property": ["Our DFT code, r²SCAN single point with electric field gradients, 2 runs (5 atoms): 7 s (2,916 k-points) and 10 s (5,488 k-points) on 4 vCPUs (AMD EPYC)."]}}